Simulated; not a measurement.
{"formula": "NaI·2H2O", "space_group": "P-1", "property": "large polarons", "method": {"name": "r²SCAN+rVV10, by Fröhlich's model and Feynman's solution of it, from the band masses, the Born charges and the vibrations at Γ, with the response to a field in r²SCAN", "program": "dft", "known_error": "In our tests on six simple semiconductors and halides, the electrons' coupling lay within 20% of the value that follows from measurements in five (listed by Devreese, arXiv:cond-mat/0004497) and was half of it in CuCl (whose measured phonon we took from memory), and holes, edges of d or f bands and compounds of Pb, Bi or Po weren't tested."}, "notes": ["Spin–orbit coupling is left out. Where an edge is made of the levels of I, other than s levels, it can change that carrier's mass severalfold, and the other values change with the mass.", "Masses are in electron masses, at the polar phonons' energy from each band edge, and α is the Fröhlich coupling. The model leaves out short-range forces, which can trap a carrier whatever its α.", "Here k is in the reciprocal vectors of the cell that is given.", "The remaining notes are on the crystal's structure and ground state.", "The gap in r²SCAN+rVV10 is typically 20 to 30% too narrow, by our tests.", "With spin–orbit coupling a gap in r²SCAN+rVV10 is usually too narrow, so it needn't be nearer the real one than the gap without."], "structure": {"cell": {"a": 5.857, "b": 7.066, "c": 7.076, "alpha": 109.6, "beta": 98.53, "gamma": 114.44}, "sites": [["Na", "2i", 0.1815, 0.3588, 0.0176], ["O", "2i", 0.2172, 0.7195, 0.2126], ["O", "2i", 0.3802, 0.5133, 0.7894], ["H", "2i", 0.2049, 0.7603, 0.3552], ["H", "2i", 0.2862, 0.3893, 0.6453], ["H", "2i", 0.34, 0.6322, 0.7825], ["H", "2i", 0.3861, 0.8458, 0.2298], ["I", "2i", 0.1318, 0.8768, 0.7223]], "relaxed_in": "r²SCAN+rVV10", "starting_structure": "a measured one from the Crystallography Open Database"}, "values": {"electron_frohlich_coupling": 2.41, "electron_polaron_binding_meV": 83, "electron_polaron_mass_m_e": 0.64, "hole_frohlich_coupling": 10.6, "hole_polaron_binding_meV": null, "hole_polaron_mass_m_e": null, "mean_longitudinal_polar_phonon_meV": 33}, "ground_state": {"method": "r²SCAN+rVV10", "program": "dft", "energy_above_hull_meV_per_atom": 0, "magnetic_order": "none"}, "notes_on_the_results": {"notes": ["ε∞ is 2.57 and ε₀ is 4.65, and 1/ε∞ − 1/ε₀, as a mean over directions, is 0.173. The longitudinal polar modes that screen most lie between 13 and 78 meV. One mean stands for them only roughly.", "Electrons, at Γ: the conductivity mass is 0.39, and α uses ⟨√m⟩² = 0.39. Summed over the polar modes, α is 2.41, and with a mean phonon of 33 meV the length √(ħ/2mω) is 17.2 Å. The polaron is bound by 82.9 meV, and its mass is 0.64.", "Holes, at a point near k = (0.27, 0.43, −0.3): the conductivity mass is 4.4, and α uses ⟨√m⟩² = 7.9. Summed over the polar modes, α is 10.64, and with a mean phonon of 34 meV the length √(ħ/2mω) is 3.7 Å. The polaron is bound by 513 meV, and its mass is 2000. With the band's anisotropy, the coupling adds to the polaron's mass, to first order, as α = 18.49 would in a round band. By direction and band, the masses run from about 1.5 to 71 or more, so one mass stands for them only roughly. The polaron's binding and mass count as no value, since so strongly coupled a carrier may well trap itself and hop, which a large polaron's model doesn't describe. Many carriers would lie further from the edge than the band was followed, so the conductivity mass and the polaron's mass are rough.", "Each band within 0.12 eV of an edge is calculated out to 0.4 Å⁻¹ from it, and interpolated smoothly between the calculated directions. The conductivity mass is from the carriers' mean squared speed in those bands, by Boltzmann's weights. Their kT is set to two fifths of the phonons' energy, so that a parabolic band's current would be carried at that energy.", "For the coupling and the range of masses, a band is taken as a parabola in each direction, which understates α and the polaron's mass where it flattens further out. Where it doesn't reach the phonons' energy, the parabola is fitted where it comes nearest to that, and is rough. In the coupling, a split-off band counts by its Boltzmann factor at 300 K, or is left out if it's over 0.04 eV away and flat in some direction. A polaron's mass is the conductivity mass times the factor that Feynman's whole solution gives for the ellipsoid that best fits its band."]}, "run_times": {"this_property": ["r²SCAN+rVV10 finite-difference Γ-point phonons with their ground state (16 atoms, 48 k-points): 1.8 min on 16 vCPUs (AMD EPYC).", "r²SCAN DFPT permittivity and Born charges with their ground state (16 atoms, 48 k-points, further k-points of its own for the field's response): 15 s on 16 vCPUs (AMD EPYC).", "r²SCAN+rVV10 single point with band energies, 5 runs (16 atoms, 48 k-points): from 5 s (bands at 30 k-points) to 12 s (bands at 393 k-points) on 16 vCPUs (AMD EPYC), summing to 38 s.", "r²SCAN+rVV10 single point with band energies (16 atoms, 48 k-points, bands at 1 k-point): 7 s on 4 vCPUs (AMD EPYC).", "r²SCAN+rVV10 single point with band energies, 17 runs (16 atoms, 48 k-points): from 9 s to 55 s (both of those: bands at 15 k-points) on 4 vCPUs (Intel Xeon), summing to 5.7 min.", "Together these used 66 vCPU-minutes."]}}